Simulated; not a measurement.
{"formula": "As4S3", "space_group": "Pnma", "property": "relaxed structure and ground state", "method": {"name": "r²SCAN0", "program": "dft", "in_general": "The crystal is relaxed with density functional theory in a plane-wave PAW code, using r²SCAN0, a hybrid of r²SCAN with a quarter of exact exchange, with spin. DFT starts from a learned potential's guess (PET-MAD or PET-OMat) where that lies near the starting structure, and from the starting structure too where the guess goes far. A few collinear magnetic orders are tried wherever a moment survives, and the relaxation keeps the starting symmetry unless such an order lowers it. All this is at 0 K, for perfectly ordered crystals, without zero-point energy, spin–orbit coupling, a Hubbard U or long-range dispersion forces. Here r²SCAN relaxes each crystal first and searches its magnetic orders. r²SCAN0 then relaxes it again on a coarser k-mesh, and its energy is corrected to the usual mesh by the change that r²SCAN shows between the two. In HSE06, where we tested it, that leaves an error of about 2 meV per atom in an insulator, and up to 20 in a metal. Where both functionals give a crystal no moments and a gap of over 0.15 eV, and r²SCAN shows that the coarser mesh displaces its structure, that is corrected in the same way.", "caveats": ["r²SCAN0 is meant for wide gaps. In our tests, those that it put under 5 eV were 0.8 eV too wide on average.", "Another known form has the same space group, so a measurement may be of that."]}, "structure": {"cell": {"a": 9.446, "b": 8.261, "c": 10.573}, "sites": [["As", "4c", 0.0068, 0.25, 0.0753], ["As", "4c", 0.162, 0.25, 0.5538], ["As", "8d", 0.1565, 0.6006, 0.786], ["S", "4c", 0.3906, 0.25, 0.6055], ["S", "8d", 0.1665, 0.0473, 0.4152]], "relaxed_in": "r²SCAN0", "starting_structure": "a measured one from the Crystallography Open Database", "before_relaxation": {"space_group": "Pnma", "cell": {"a": 9.12, "b": 7.99, "c": 10.1}, "sites": [["As", "4c", 0.0188, 0.25, 0.0697], ["As", "4c", 0.1575, 0.25, 0.5587], ["As", "8d", 0.1466, 0.5966, 0.7838], ["S", "4c", 0.3921, 0.25, 0.617], ["S", "8d", 0.1674, 0.0402, 0.4149]]}}, "values": {"volume_Å3_per_atom": 29.47, "density_g_per_cm3": 3.19, "formation_energy_eV_per_atom": -0.144, "band_gap_eV": 3.9, "least_direct_gap_eV": 3.9, "magnetic_order": "none"}, "measured": ["Measured at an unlisted temperature: a = 9.120 Å, b = 7.990 Å and c = 10.100 Å (Journal of the Chemical Society A: Inorganic, Physical, Theoretical, page 1800, 1970; COD 9012835). The relaxed volume is 12.1% larger. In the measured cell, the relaxed fractional coordinates put every atom within 0.13 Å of its measured place."], "notes_on_the_results": {"notes": ["Relaxed As₄S₃: space group Pnma, 28 atoms in the primitive cell, 29.47 Å³ per atom, 3.19 g/cm³", "Neighbours: As1 has 1 S at 2.20 Å and 2 As at 2.46 Å. As2 has 3 S at 2.23 Å [AsS₃ trigonal pyramid]. As3 has 1 S at 2.20 Å and 2 As at 2.46 and 2.47 Å. S1 has 2 As at 2.20 and 2.23 Å (106° apart). S2 has 2 As at 2.20 and 2.23 Å (106° apart).", "The strongest bonds, judged by their lengths, form separate As₄S₃ groups, and the shortest contact between those is S–S at 3.70 Å.", "DFT ends in this structure both from the starting structure and from a learned potential's guess. Those two relaxations were in r²SCAN, from whose result r²SCAN0 went on.", "Formation energy: −0.144 eV per atom, from grey As (space group R-3m) and orthorhombic S₈ (space group Fddd).", "Magnetism: no moments.", "r²SCAN had relaxed the crystal to 29.19 Å³ per atom.", "Band gap (r²SCAN0): 3.90 eV, direct, at Γ. On this structure r²SCAN's gap is 2.44 eV, and direct. r²SCAN0 is meant for wide gaps. In our tests, those that it put under 5 eV were 0.8 eV too wide on average."]}, "run_times": {"this_calculation": ["r²SCAN single point, 3 runs (28 atoms): from 11 s (3×3×3 k-mesh, spin-polarised) to 31 s (54 k-points) on 16 vCPUs, summing to 54 s.", "r²SCAN single point (28 atoms, 8 k-points): 13 s on 4 vCPUs (Intel Xeon).", "r²SCAN relaxation, 3 runs (28 atoms): from 13 s (12 k-points, 8 steps) to 17 s (54 k-points, 2 steps) on 16 vCPUs, summing to 47 s.", "r²SCAN0 relaxation (28 atoms, 8 k-points, 8 steps): 2.5 min on 32 vCPUs (Intel Xeon).", "r²SCAN single point with band energies, 2 runs (28 atoms, 3×3×3 k-mesh): 7 s (bands at 4 k-points) and 16 s (bands at 47 k-points) on 16 vCPUs (AMD EPYC).", "r²SCAN0 single point with band energies (28 atoms, 12 k-points, bands at 1 k-point): 39 s on 32 vCPUs (AMD EPYC).", "Together these used 2.2 vCPU-hours."]}}